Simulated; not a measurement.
{"formula": "UNb6Br18", "space_group": "R-3", "property": "Bader charges", "method": {"name": "r²SCAN+U (U = 1 eV on uranium), with Bader's analysis of the density", "program": "our DFT code", "known_error": "In our tests on over 100 crystals, our DFT code's and VASP's mean charges of an element differed by 0.01 e in the median, and by about 0.3 e at most, in perchlorates, where our DFT code's match a calculation with all the electrons."}, "notes": ["Sites are numbered by element in the order of the structure's list, and are given only where an element's atoms differ by 0.05 e or more.", "A Bader charge is not an oxidation state: in a salt it's usually smaller, and in an alloy it also counts how the atoms share the space.", "Our own script averages the atoms' charges, and gives any maximum of the density on a bond between two like atoms of a non-metal or metalloid to those atoms.", "The values leave out spin–orbit coupling.", "The remaining notes are on the crystal's structure and ground state.", "In our tests on UO₂, CeO₂ and CeF₃, the gap in r²SCAN+U was about 1 to 3 eV too narrow (against the measured gaps in Chen and Kaltsoyannis, J. Phys. Chem. C 126, 11426, 2022; Lukens et al., Chemical Science, 2023; and Itoh et al., Journal of Luminescence, 2009).", "With spin–orbit coupling a gap in r²SCAN+U is usually too narrow, so it needn't be nearer the real one than the gap without."], "values": {"mean_charges_e": {"U": 2.23, "Nb": 1.24, "Br": -0.54}, "charges_of_unlike_sites_e": {"Br1": -0.59, "Br2": -0.51, "Br3": -0.51}, "mean_basin_volumes_Å3": {"U": 20.5, "Nb": 14.8, "Br": 34.3}}, "structure": {"cell": {"a": 10.025, "c": 27.07}, "sites": [["U", "3a", 0, 0, 0], ["Nb", "18f", 0.0418, 0.1855, 0.5442], ["Br", "18f", 0.0237, 0.2385, 0.9409], ["Br", "18f", 0.0512, 0.229, 0.391], ["Br", "18f", 0.0548, 0.2593, 0.1672]], "relaxed_in": "r²SCAN+U (U = 1 eV on uranium)", "starting_structure": "a guess, made by putting other elements into another crystal's structure, and relaxing or resizing it with learned potentials"}, "ground_state": {"method": "r²SCAN+U", "program": "our DFT code", "energy_above_hull_meV_per_atom": 58, "magnetic_order": "none"}, "notes_on_the_results": {"notes": ["The basins leave out 7% of the cell, where the density is under 0.001 electrons per bohr³."]}, "run_times": {"this_property": ["Our DFT code, r²SCAN+U single point with Bader charges (25 atoms, 4×4×4 k-mesh): 59 s on 16 vCPUs (Intel Xeon)."]}}